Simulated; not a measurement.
{"title": "HF breaking the last Si–Ge back bond of (*Ge)SiBr₃, on Ge(111), with one H on each top Ge atom", "sort": "cleavage of the last back bond", "process": "chemical etching, by neutral molecules or atoms in a vacuum, with no ions, light or solvent", "equation": "(*Ge)SiBr₃ + HF(g) → *GeH + SiBr₃F(g)", "notation": "A star marks an atom that is bound to the rest of the solid, a dot a dangling bond, and (g) one molecule or atom in the gas.", "surface": "Ge(111), with one H on each top Ge atom. In place of one H, a further Si atom with Br, Br and Br was bound to the surface.", "molecules": ["HF, hydrogen fluoride"], "series": [{"series": "A molecule breaks one of a surface atom's bonds (the proton's relay: none; the surface: Ge(111), with one H on each top Ge atom; the site: 1; the bond: to *Ge (a back bond); the atom's end groups: Br₃; the atom's bonds to the solid: 1; the added atom: Si)", "what_changes": "the etchant", "here": "HF"}, {"series": "A molecule breaks one of a surface atom's bonds (the etchant: HF; the surface: Ge(111), with one H on each top Ge atom; the site: 1; the bond: to *Ge (a back bond); the atom's end groups: Br₃; the atom's bonds to the solid: 1; the added atom: Si)", "what_changes": "the proton's relay", "here": "none"}, {"series": "A molecule breaks one of a surface atom's bonds (the etchant: HF; the proton's relay: none; the surface: Ge(111), with one H on each top Ge atom; the site: 1; the bond: to *Ge (a back bond); the atom's bonds to the solid: 1; the added atom: Si)", "what_changes": "the atom's end groups", "here": "Br₃"}], "method": {"slab": "The slab was cut from the bulk crystal, with 3 bilayers and an H-capped back. The lowest bilayer and its H are held. For this record DFT relaxed all but the 27 held atoms of the slab's 75 (Ge₅₄SiH₁₇Br₃), in a periodic cell of 12.00 by 12.00 Å at 120° (1.25 nm²) that is 27.5 Å high. The cell's sides and the held atoms' places were set beforehand, with our DFT code, another plane-wave PAW code.", "dft": "Plane-wave PAW DFT in VASP 6.6.1, with a cutoff of 500 eV, a 2×2 mesh of k-points shifted from Γ by 0.5 and 0.5 of a step, Gaussian smearing of 0.01 eV and a dipole correction. Each gas is one molecule in a box, at the same cutoff. The PAW datasets are VASP's Br_GW, F_GW_new, Ge_GW, Ge_d, H_GW and Si, whose projectors are applied in real space on slabs. Of an element's two, the one with the d shell as valence is for its atoms in the bonds that the search named, those that leave, those bound to N, O or F before the step, and a gas's. Structures were converged on r²SCAN+rVV10's own forces, to 0.03 eV/Å unless a doubt says otherwise, by our optimiser, in which a learned potential only chooses the next point. Each energy is then a single point from a fresh start, with its total moment held at a whole number. Where a closed shell on a slab had orbitals that polarise easily, or a narrow gap, a start with opposed moments was tried too, and a triplet if that won, if the gap was narrow or, in r²SCAN+rVV10, if one atom had filled and empty levels close together. A molecule with a small gap was tried at other total moments. Other methods began from r²SCAN+rVV10's moments, and on a slab kept an open shell's total. The lowest state is given, and that search can miss a lower one. The values in HSE06-D3(BJ), rev-vdW-DF2 and RPBE are such single points on r²SCAN+rVV10's structures, and not those methods' own minima or saddles. RPBE has no dispersion term, so can put a state that dispersion binds, as it does a large adsorbed molecule, far too high. Short launches in RPBE start each run, seed its spins, and print the charges of r²SCAN+rVV10's orbitals, which they then hold still. Their energies and forces, of which VASP can warn, aren't used. HSE06's exact exchange is on VASP's coarser grid (PRECFOCK = Fast), which by an estimate puts about 1% of such cases off by 0.02 to 0.05 eV, or over 10% of a small value.", "search": "Paths were searched with the potential PET-MAD (PET-MAD-S 1.6, learned from r²SCAN without spin), with D3(BJ) added. From 1 choice of reacting atoms it relaxed 97 poses with the bonds half made, tried to climb from 3 of them to saddles, and drove the bonds from 10 other starts, and found 4 paths, repeats included. 2 of the lowest paths were then tried in DFT. The record gives one that runs downhill from the gas if there is one, and otherwise the lowest, preferring those without side reactions. Each saddle has a negative curvature in DFT, and was followed down on both sides. A lower path, or another reaction altogether, may exist. Any barrier between the gas and the path's start wasn't searched for in DFT. Beside those counts, a second search from 23 new starts, with another learned potential, offered DFT one further path. The lowest product was also sought by a second search, from new starts.", "clusters": "A value “on a cluster” is the slab's in HSE06-D3(BJ), plus the named method's less HSE06-D3(BJ)'s on H10Br3FGe4Si, which is cut from each structure around the reacting atoms, with H on its 9 cut bonds. A gas is its own cluster. Those runs are PySCF's, all-electron and scalar-relativistic (X2C), with density fitting and no counterpoise correction. The functionals are in x2c-TZVPPall with added diffuse functions, and the VV10 and rVV10 terms are evaluated on densities that were converged without them. Whatever the cluster leaves out, such as most of a molecule's binding by dispersion, stays the hybrid's. As a test of the cut, the change from r²SCAN+rVV10 to HSE06-D3(BJ) in the barrier differs by 0.01 eV between cluster and slab, or 1% of that value. In six steps of deposition, ωB97M-V's values on a cluster lay a mean 0.07 eV (6%) from its values on the whole slab in our DFT code, mostly binding more, and 0.19 eV (25%) for one adsorption.", "zero_point_terms": "They are harmonic, from the vibrations of 10 atoms at and around the reacting bonds, with all the others held. DFT's are from central differences of 0.03 Å, which soften the turning of an X–H, so that a free H₂'s or HF's reads up to about 200i cm⁻¹. "}, "known_errors": ["Where 17 saddles from the same search were set against experiments, mostly for small molecules on silicon and metals, r²SCAN+rVV10's energy from the gas was off by 0.38 eV on average (70% of their mean size), and too low in 16. Against seven measured activation energies of eliminations from silanes, halodisilanes and germanes in the gas, r²SCAN+rVV10 with zero-point terms was off by 0.18 eV on average (8%), and missed our mark on the changes between like reactions (0.28 eV off, or about 100% of their mean size). On those molecules ωB97M-V (7%) and CCSD(T) (5%) met our marks. The highest step of one atom's removal didn't predict the measured activation energies of eight whole etches of Si and SiO₂, and missed our mark. Three of those, all by halogens or their atoms, had a stage for which no path to a stable product was found, and the other five were off by 0.8 eV on average (about 80%). These checks, and any counts of repeated searches, are from calculations in our DFT code, another code. The quickest 26 of 28 steps that were searched afresh in both codes had the same sort of outcome, though in one a search found only a part of the path. Their r²SCAN+rVV10 barriers and other energies differed by a mean 0.018 eV (under 2%), and by at most 0.05 eV but for two reaction energies (0.13 and 0.28 eV), whose searches probably found different products. The other 2 weren't compared.", "In a random 44 steps with a whole barrier, a harder search from another seed moved that by a mean 0.04 eV (3%), and lowered no highest saddle by over 0.05 eV, but in two it found only a barrier 0.3 or 0.5 eV (5 or 48%) higher. Of eight with a partial or stray path, it lowered one by 1.05 eV (75% of those barriers' mean). Of 11 with no barrier, it gave a saddle in one. ", "Energies are electronic ones, extrapolated to no smearing, with no zero-point, thermal or entropy terms and no spin–orbit coupling. They hold for this slab and coverage, and the slab's size wasn't varied for this case."], "reacting_bonds": {"mechanism_searched": "The reacting Si atom gains F, and the Ge atom from which it parts gains H.", "site_and_mechanism": "directly", "bonds_to_form": ["Si72–F76", "Ge46–H77"], "bonds_to_break": ["F76–H77", "Si72–Ge46"]}, "outcome": "One saddle was found on the path.", "values": [{"quantity": "barrier", "definition": "The energy of the saddle less that of the path's start.", "eV": {"r²SCAN+rVV10": 1.84, "HSE06-D3(BJ)": 2.07, "rev-vdW-DF2": 1.77, "RPBE": 1.87, "ωB97M-V on a cluster": 2.11}, "agreement": "The slab's 3 methods with dispersion span 0.30 eV, or 16% of r²SCAN+rVV10's value.", "zero_point_term_to_add_eV": {"r²SCAN+rVV10": -0.13}}, {"quantity": "saddle's energy from the gas", "definition": "The energy of the saddle less that of the reactants apart. It's negative where the saddle lies below the gas's level.", "eV": {"r²SCAN+rVV10": 1.6, "HSE06-D3(BJ)": 1.87, "rev-vdW-DF2": 1.56, "RPBE": 1.86, "ωB97M-V on a cluster": 1.92}, "agreement": "The slab's 3 methods with dispersion agree on the sign, and span 0.31 eV, or 19% of r²SCAN+rVV10's value. RPBE, without dispersion, has the same sign as r²SCAN+rVV10.", "zero_point_term_to_add_eV": {"r²SCAN+rVV10": -0.09}}, {"quantity": "reverse barrier", "definition": "The energy of the saddle less that of the path's end.", "eV": {"r²SCAN+rVV10": 2.61, "HSE06-D3(BJ)": 2.54, "rev-vdW-DF2": 2.35, "RPBE": 2.93, "ωB97M-V on a cluster": 2.84}, "agreement": "The slab's 3 methods with dispersion span 0.26 eV, or 10% of r²SCAN+rVV10's value.", "zero_point_term_to_add_eV": {"r²SCAN+rVV10": -0.11}}, {"quantity": "adsorption energy", "definition": "The energy of the path's start less that of the reactants apart. It's negative where the gas binds, before it reacts. Only places near the reacting sites were searched.", "eV": {"r²SCAN+rVV10": -0.24, "HSE06-D3(BJ)": -0.2, "rev-vdW-DF2": -0.2, "RPBE": 0.0, "ωB97M-V on a cluster": -0.19}, "agreement": "The slab's 3 methods with dispersion agree on the sign, and span 0.04 eV, or 17% of r²SCAN+rVV10's value.", "zero_point_term_to_add_eV": {"r²SCAN+rVV10": 0.04}}, {"quantity": "reaction energy", "definition": "The energy of the products apart less that of the reactants apart. It's negative where the step releases energy. The surface after was relaxed from this path's end, and may not be in its lowest form.", "eV": {"r²SCAN+rVV10": -0.74, "HSE06-D3(BJ)": -0.25, "rev-vdW-DF2": -0.51, "RPBE": -1.24, "ωB97M-V on a cluster": -0.54}, "agreement": "The slab's 3 methods with dispersion agree on the sign, and span 0.49 eV, or 66% of r²SCAN+rVV10's value. RPBE, without dispersion, has the same sign as r²SCAN+rVV10.", "zero_point_term_to_add_eV": {"r²SCAN+rVV10": 0.01}}, {"quantity": "reaction energy before anything leaves", "definition": "The energy of the path's end less that of the reactants apart.", "eV": {"r²SCAN+rVV10": -1.01, "HSE06-D3(BJ)": -0.67, "rev-vdW-DF2": -0.79, "RPBE": -1.07, "ωB97M-V on a cluster": -0.92}, "agreement": "The slab's 3 methods with dispersion agree on the sign, and span 0.34 eV, or 34% of r²SCAN+rVV10's value. RPBE, without dispersion, has the same sign as r²SCAN+rVV10.", "zero_point_term_to_add_eV": {"r²SCAN+rVV10": 0.02}}, {"quantity": "desorption energy of what leaves", "definition": "The energy of the products apart less that of the path's end. It includes the surface's relaxation afterwards, and no barrier to it was searched for.", "eV": {"r²SCAN+rVV10": 0.27, "HSE06-D3(BJ)": 0.42, "rev-vdW-DF2": 0.28, "RPBE": -0.18, "ωB97M-V on a cluster": 0.38}, "agreement": "The slab's 3 methods with dispersion agree on the sign, and span 0.15 eV, or 56% of r²SCAN+rVV10's value. RPBE, without dispersion, has the opposite sign to r²SCAN+rVV10.", "zero_point_term_to_add_eV": {"r²SCAN+rVV10": -0.01}}], "rate_constants": {"about": "log₁₀ of rates in s⁻¹ over one saddle at one site, by harmonic transition-state theory. Each takes its method's energies, and r²SCAN+rVV10's quantum vibrations of the atoms that the zero-point terms cover, with those under 50 cm⁻¹ raised to that. The spread is that of the methods with dispersion. It isn't the whole error, since tunnelling, other paths, anharmonic motion and the other atoms' entropy are left out. None is given where a barrier is too low for the theory, or from a molecule that the method binds by under 3kT. They haven't been checked against measurements, and aren't rates of growth or etching.", "tables": [{"of": "From the gas over the saddle. It's for a free site and an ideal gas at 1 Torr, and holds while adsorbed molecules mostly desorb again. None is given where they would mostly fill the site.", "rates": [{"celsius": 25, "log10_per_second": {"r²SCAN+rVV10": -22.8, "HSE06-D3(BJ)": -27.3, "rev-vdW-DF2": -22.2, "RPBE": -27.3, "ωB97M-V on a cluster": -28.2}, "spread_in_decades": 6.0}, {"celsius": 250, "log10_per_second": {"r²SCAN+rVV10": -11.9, "HSE06-D3(BJ)": -14.5, "rev-vdW-DF2": -11.6, "RPBE": -14.5, "ωB97M-V on a cluster": -15.0}, "spread_in_decades": 3.4}, {"celsius": 600, "log10_per_second": {"r²SCAN+rVV10": -6.0, "HSE06-D3(BJ)": -7.5, "rev-vdW-DF2": -5.8, "RPBE": -7.5, "ωB97M-V on a cluster": -7.8}, "spread_in_decades": 2.0}]}, {"of": "From the path's start over the saddle. The molecule can desorb instead, so this doesn't rank gases by how readily they react.", "rates": [{"celsius": 25, "log10_per_second": {"r²SCAN+rVV10": -17.5, "HSE06-D3(BJ)": -21.4, "rev-vdW-DF2": -16.3, "RPBE": null, "ωB97M-V on a cluster": -22.0}, "spread_in_decades": 5.7}, {"celsius": 250, "log10_per_second": {"r²SCAN+rVV10": -5.2, "HSE06-D3(BJ)": -7.4, "rev-vdW-DF2": -4.5, "RPBE": null, "ωB97M-V on a cluster": -7.8}, "spread_in_decades": 3.3}]}, {"of": "Backwards from the path's end over the saddle. The molecule can desorb instead, so this doesn't rank gases by how readily they react.", "rates": [{"celsius": 25, "log10_per_second": {"r²SCAN+rVV10": -29.7, "HSE06-D3(BJ)": -28.4, "rev-vdW-DF2": -25.3, "RPBE": null, "ωB97M-V on a cluster": -33.5}, "spread_in_decades": 8.2}, {"celsius": 250, "log10_per_second": {"r²SCAN+rVV10": -11.3, "HSE06-D3(BJ)": -10.6, "rev-vdW-DF2": -8.8, "RPBE": null, "ωB97M-V on a cluster": -13.5}, "spread_in_decades": 4.7}, {"celsius": 600, "log10_per_second": {"r²SCAN+rVV10": -1.5, "HSE06-D3(BJ)": -1.0, "rev-vdW-DF2": 0.0, "RPBE": null, "ωB97M-V on a cluster": -2.8}, "spread_in_decades": 2.8}]}]}, "notes": ["A separate search over sites and conformers found no product of this equation alone that lies more than 0.05 eV below this path's."], "states": {"about": "All of these are r²SCAN+rVV10's, unless a key names another method. An atom's number is its place in the cell, and a bonded neighbour is any atom within about 1.3 times the sum of the covalent radii, which at a saddle can be a mere contact. Energies count from the surface before the step, with any arriving gas far away. An imaginary wavenumber is from DFT's curvature along a direction that the optimiser's model gave, so its size is roughly a lower limit. Stiff vibrations are the harmonic ones above 1300 cm⁻¹, of the atoms around the reacting bonds alone. A slab's gap and edges are those of the whole thin slab at its k-points, surface states and underside included, so they aren't the material's own. Those points omit Γ, so they can overstate even the slab's gap, and serve only to compare states. Where a molecule has no bound empty level, its LUMO is a state of its box. The dipole is the whole cell's, and is positive where its positive end is on top. Bader's charges are left out where their basins were doubtful, and on a slab with covalent bonds between like atoms, where their signs can mislead. Hirshfeld's are on another scale, and are usually several times smaller. ", "in_order": [{"state": "the surface before the step", "is": "a minimum", "lengths_Å": {"Si72–Ge46": 2.39}, "bonded_neighbours_Å": {"Ge46": "Si72 2.39, Ge39 2.45, Ge40 2.45, Ge37 2.45", "Si72": "Br75 2.22, Br73 2.22, Br74 2.22, Ge46 2.39"}, "hirshfeld_charges_e": {"Ge46": -0.01, "Si72": 0.21}, "gap_eV": {"r²SCAN+rVV10": 1.49, "HSE06-D3(BJ)": 1.82}, "band_edges_from_the_vacuum_eV": {"r²SCAN+rVV10": {"highest_filled": -4.95, "lowest_empty": -3.46}, "HSE06-D3(BJ)": {"highest_filled": -5.15, "lowest_empty": -3.33}}, "dipole_e_Å": -0.18}, {"state": "the arriving gas", "is": "a molecule of HF", "lengths_Å": {"F76–H77": 0.92}, "stiff_vibrations_per_cm": [4055], "bonded_neighbours_Å": {"F76": "H77 0.92", "H77": "F76 0.92"}, "hirshfeld_charges_e": {"F76": -0.22, "H77": 0.22}, "homo_lumo_gap_eV": {"r²SCAN+rVV10": 9.72, "HSE06-D3(BJ)": 10.73}}, {"state": "the path's start", "is": "a minimum", "energy_eV": -0.24, "lengths_Å": {"Si72–F76": 4.14, "Ge46–H77": 4.58, "F76–H77": 0.93, "Si72–Ge46": 2.39}, "stiff_vibrations_per_cm": [3812], "bonded_neighbours_Å": {"Ge46": "Si72 2.39, Ge40 2.45, Ge39 2.45, Ge37 2.45", "Si72": "Br75 2.21, Br74 2.22, Br73 2.25, Ge46 2.39", "F76": "H77 0.93", "H77": "F76 0.93"}, "hirshfeld_charges_e": {"Ge46": -0.01, "Si72": 0.21, "F76": -0.2, "H77": 0.13}, "gap_eV": {"r²SCAN+rVV10": 1.49, "HSE06-D3(BJ)": 1.82}, "dipole_e_Å": -0.19}, {"state": "the saddle", "is": "a saddle", "energy_eV": 1.6, "lengths_Å": {"Si72–F76": 1.86, "Ge46–H77": 1.79, "F76–H77": 1.24, "Si72–Ge46": 2.74}, "angles_deg": {"H77–F76–Si72": 70, "Ge46–Si72–F76": 79, "F76–H77–Ge46": 169, "Si72–Ge46–H77": 42}, "imaginary_wavenumber_per_cm": 946, "bonded_neighbours_Å": {"Ge46": "H77 1.79, Ge39 2.45, Ge37 2.46, Ge40 2.50, Si72 2.74", "Si72": "H77 1.84, F76 1.86, Br73 2.22, Br74 2.22, Br75 2.29, Ge46 2.74", "F76": "H77 1.24, Si72 1.86", "H77": "F76 1.24, Ge46 1.79, Si72 1.84"}, "hirshfeld_charges_e": {"Ge46": 0.01, "Si72": 0.27, "F76": -0.13, "H77": 0.03}, "gap_eV": {"r²SCAN+rVV10": 1.5, "HSE06-D3(BJ)": 1.83}, "dipole_e_Å": -0.38}, {"state": "the path's end", "is": "a minimum", "energy_eV": -1.01, "lengths_Å": {"Si72–F76": 1.58, "Ge46–H77": 1.54, "F76–H77": 2.84, "Si72–Ge46": 4.51}, "stiff_vibrations_per_cm": [2063], "bonded_neighbours_Å": {"Ge46": "H77 1.54, Ge39 2.43, Ge40 2.44, Ge37 2.44", "Si72": "F76 1.58, Br75 2.18, Br74 2.18, Br73 2.18", "F76": "Si72 1.58", "H77": "Ge46 1.54"}, "hirshfeld_charges_e": {"Ge46": 0.04, "Si72": 0.36, "F76": -0.16, "H77": -0.08}, "gap_eV": {"r²SCAN+rVV10": 1.48, "HSE06-D3(BJ)": 1.82}, "dipole_e_Å": 0.11}, {"state": "the surface after the step", "is": "a minimum", "lengths_Å": {"Ge46–H77": 1.54}, "stiff_vibrations_per_cm": [2037], "bonded_neighbours_Å": {"Ge46": "H77 1.54, Ge39 2.44, Ge40 2.44, Ge37 2.44", "H77": "Ge46 1.54"}, "hirshfeld_charges_e": {"Ge46": 0.05, "H77": -0.06}, "gap_eV": {"r²SCAN+rVV10": 1.49, "HSE06-D3(BJ)": 1.82}, "band_edges_from_the_vacuum_eV": {"r²SCAN+rVV10": {"highest_filled": -4.69, "lowest_empty": -3.2}, "HSE06-D3(BJ)": {"highest_filled": -4.87, "lowest_empty": -3.06}}, "dipole_e_Å": 0.0}, {"state": "the leaving gas", "is": "a molecule of SiBr₃F", "lengths_Å": {"Si72–F76": 1.58}, "bonded_neighbours_Å": {"Si72": "F76 1.58, Br75 2.18, Br73 2.18, Br74 2.18", "F76": "Si72 1.58"}, "hirshfeld_charges_e": {"Si72": 0.36, "F76": -0.18}, "homo_lumo_gap_eV": {"r²SCAN+rVV10": 5.86, "HSE06-D3(BJ)": 6.56}}]}, "structures": {"about": "Positions in Å of the reacting groups and the atoms that hold them, with the vacuum along +z. The minima and saddles are r²SCAN+rVV10's. The slab is periodic in its plane, so two bonded atoms may be printed a cell apart.", "the path's start": "Ge37 1.99 8.10 14.09; Ge39 4.00 4.60 14.10; Ge40 6.03 8.10 14.11; Ge46 4.01 6.93 14.86; Si72 3.99 6.96 17.25; Br73 5.85 6.02 18.10; Br74 3.94 9.01 18.08; Br75 2.29 5.84 18.11; F76 7.57 8.91 17.92; H77 7.08 8.13 18.04", "the saddle": "Ge37 1.98 8.10 14.14; Ge39 4.01 4.59 14.14; Ge40 6.02 8.09 14.01; Ge46 3.99 6.92 14.90; Si72 4.10 6.97 17.63; Br73 5.32 5.47 18.72; Br74 3.39 8.76 18.75; Br75 2.12 5.81 17.62; F76 5.66 7.89 17.22; H77 5.07 7.55 16.18", "the path's end": "Ge37 2.00 8.09 14.08; Ge39 4.00 4.62 14.04; Ge40 6.00 8.09 14.06; Ge46 4.01 6.92 14.83; Si72 3.80 8.46 19.07; Br73 5.26 6.85 19.32; Br74 3.79 9.79 20.80; Br75 1.80 7.66 18.69; F76 4.23 9.31 17.81; H77 4.03 6.87 16.37"}, "run_times": ["relaxations with the learned potential PET-MAD and D3(BJ) (75 atoms): 55 s on 8 vCPUs (AMD EPYC).", "search for the step's paths with the learned potential PET-MAD and D3(BJ) (77 atoms): 1,256 s on 16 vCPUs (AMD EPYC).", "starts for a second search with the learned potential PET-MAD and D3(BJ) (77 atoms): 153 s on 8 vCPUs (AMD EPYC).", "searches for saddles and their ends with a learned potential, and not DFT (77 atoms): 31 s on one shared H100.", "single points on a second search's paths with the learned potential PET-MAD and D3(BJ) (77 atoms): 36 s on 4 vCPUs (AMD EPYC).", "search for the lowest product with the learned potential PET-MAD and D3(BJ) (77 atoms): 152 s on 16 vCPUs (AMD EPYC).", "first guesses at the step's saddles with the learned potential PET-MAD and D3(BJ) (77 atoms): 202 s on 16 vCPUs (AMD EPYC).", "relaxations with a learned potential, and not DFT (72 atoms): 13 s on one shared H100.", "checks of the proposed structures with the learned potential PET-MAD and D3(BJ) (77 atoms): 28 s on 8 vCPUs (AMD EPYC).", "single points of a molecule or a capped cluster in HSE06-D3(BJ), ωB97M-V, r²SCAN+rVV10, in a triple-zeta basis, in PySCF, 4 runs (17 to 19 atoms): 173 to 287 s each on 16 vCPUs (AMD EPYC, Intel Xeon).", "single points of a molecule or a capped cluster in HSE06-D3(BJ), ωB97M-V, r²SCAN+rVV10, in a triple-zeta basis, in PySCF, 3 runs (2 to 14 atoms): 10 to 118 s each on 8 vCPUs (AMD EPYC, Intel Xeon)."]}